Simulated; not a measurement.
{"formula": "Ba2Ag3In5", "space_group": "P-4m2", "property": "relaxed structure and formation energy", "method": {"name": "r²SCAN", "program": "dft", "known_error": "On alloys and other crystals with few anions or none in our tests, it missed measured formation enthalpies by 0.05 eV per atom and volumes by 1.5% on average. Its competing phases and elements may have used any of our builds. Put on one zero, their energies agreed within 0.13 meV per atom in nine of ten, but about one magnetic run in fifty ended in another state."}, "notes": ["A learned potential took the relaxation's first steps, and DFT finished it. No distortion of lower symmetry was looked for, except any that an order of spins or orbitals brings, so the crystal may be unstable against one.", "The hull is built from a list of measured and predicted phases of these elements, in the same method. Most of those were relaxed by a learned potential and then loosely by DFT, which in a few left the potential's cell as it was.", "In our tests the cohesive energies of 22 transition metals missed by 0.4 eV per atom on average, and a compound carries its elements' errors in proportion.", "The states at the Fermi level are averaged over about 0.1 eV.", "A label such as Ag1 counts that element's sites, in the structure's order.", "The formation energy is relative to bcc Ba, fcc Ag and tetragonal In."], "structure": {"cell": {"a": 4.885, "c": 11.698}, "sites": [["Ba", "2g", 0, 0.5, 0.2415], ["Ag", "1a", 0, 0, 0], ["Ag", "2g", 0, 0.5, 0.8827], ["In", "1b", 0.5, 0.5, 0], ["In", "1c", 0.5, 0.5, 0.5], ["In", "1d", 0, 0, 0.5], ["In", "2g", 0, 0.5, 0.6482]], "relaxed_in": "r²SCAN", "before_relaxation": {"source": "a calculated one from the Alexandria database", "space_group": "P-4m2", "cell": {"a": 4.85, "c": 12.178}, "sites": [["Ba", "2g", 0, 0.5, 0.2388], ["Ag", "1a", 0, 0, 0], ["Ag", "2g", 0, 0.5, 0.8762], ["In", "1b", 0.5, 0.5, 0], ["In", "1c", 0.5, 0.5, 0.5], ["In", "1d", 0, 0, 0.5], ["In", "2g", 0, 0.5, 0.6486]]}}, "values": {"formation_energy_eV_per_atom": -0.394, "energy_above_hull_meV_per_atom": 37, "cohesive_energy_eV_per_atom": 2.86, "band_gap_eV": 0.0, "states_at_fermi_level_per_eV_per_atom": 0.45, "unenhanced_sommerfeld_coefficient_mJ_per_K2_per_mol_of_atoms": 1.05, "density_g_per_cm3": 6.97, "volume_Å3_per_atom": 27.91, "magnetic_order": "none", "dimensions_of_bonding": 3, "is_polar": false, "nearest_neighbours_Å": {"Ag–In": 2.74, "Ag–Ag": 2.8, "In–In": 2.99, "Ba–In": 3.69}, "neighbours": {"Ba": "10 In (4 at 3.69, 2 at 3.73 and 4 at 3.89 Å) and 6 Ag (2 at 3.73 and 4 at 3.75 Å)", "Ag1": "4 Ag at 2.80 Å, 4 In at 3.45 Å and 4 Ba at 3.73 Å", "Ag2": "3 In (1 at 2.74 and 2 at 2.80 Å), 2 Ag at 2.80 Å and 4 Ba at 3.75 Å", "In1": "8 Ag (4 at 2.80 and 4 at 3.45 Å) and 4 Ba at 3.73 Å", "In2 and In3": "8 In (4 at 2.99 and 4 at 3.45 Å) and 4 Ba at 3.89 Å [distorted cuboctahedron]", "In4": "1 Ag at 2.74 Å, 4 In at 2.99 Å and 4 Ba at 3.69 Å"}, "lowest_mixture_of_other_formulas": [{"formula": "BaAgIn3", "space_group": "I4mm", "share_of_atoms": 0.5, "formation_energy_eV_per_atom": -0.47, "structure_is_from": "OQMD"}, {"formula": "BaIn2", "space_group": "Imma", "share_of_atoms": 0.3, "formation_energy_eV_per_atom": -0.655, "structure_is_from": "the Materials Project"}, {"formula": "Ag", "share_of_atoms": 0.2}], "energy_above_that_mixture_meV_per_atom": 37}, "notes_on_the_results": {"notes": ["Another structure of this formula, one from Alexandria in space group Ibam, lies 18 meV per atom below the crystal. That structure has a formation energy of −0.412 eV per atom and 27.6 Å³ per atom, and is listed with 20 atoms in its primitive cell. On its own mesh of k-points, that structure's gap is zero in r²SCAN.", "No lower state came from starting with parallel spins."]}, "run_times": {"relaxation_and_ground_state": ["The learned potential PET-MAD, first guess at the structure, which DFT may not use (10 atoms): 8 s on 4 vCPUs (Intel Xeon).", "r²SCAN single point, 5 runs (10 atoms): from 17 s (147 k-points, light settings) to 32 s (147 k-points, spin-polarised, light settings) on 4 vCPUs (Intel Xeon), summing to 2.0 min.", "r²SCAN relaxation (10 atoms, 128 k-points, 6 steps): 53 s on 4 vCPUs (Intel Xeon).", "r²SCAN single point with band energies (10 atoms, 192 k-points, bands at 102 k-points): 19 s on 16 vCPUs (Intel Xeon).", "Together these used 17 vCPU-minutes."]}}